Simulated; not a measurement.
{"formula": "Sc11Pt4Au9", "space_group": "Cmmm", "property": "orbital make-up of the electronic states", "method": {"name": "r²SCAN, with Löwdin's projections of the states", "program": "our DFT code", "known_error": "In our tests on 61 crystals, our DFT code and VASP agreed within 0.05 eV on a centre and 1 point on a share nine times in ten, but another choice of orbitals often changes a share by 10 to 60% of itself, and typically moves a centre by 0.1 eV, or by 0.3 for an early metal's d and 0.7 for a metal's p."}, "notes": ["Our DFT code projects the states on free atoms' orbitals, made orthogonal by Löwdin's method, and our own script averages over energy, so counts and shares are approximate.", "A shell's centre is the mean energy of the middle 80% of its filled states, over all its element's atoms, and its marks are the means around their 10% and 90% points. Its count includes its share of the bonds, so a formally empty shell has one too.", "Energies are from the Fermi level, and states are counted down to −12 eV, or −17 for Sc 3d. A shell may have gaps between its marks, so its centre is a mean and needn't be a level. Weight in a distant band can pull a mark far out, and the centre too.", "Densities of states are of both spins, and are converged to about 5%, except beside narrow peaks and in dips. Those at the Fermi level are averaged over about 0.1 eV, so beside a steep edge they take in its tail.", "The rest of the states lies in shells that aren't named, such as most elements' outer s, or in no orbital, as between the atoms. Most metals' empty p shells aren't projected on, so their neighbours' counts and shares take in part of that weight.", "The d shell of Sc is wide enough to take in part of the neighbours' states, so its weight in the filled states and at the Fermi level can be too high.", "These states are calculated without spin–orbit coupling, which would split Au 5d and Pt 5d."], "values": {"filled_shells": {"Sc 3d": {"electrons_per_atom": 1.9, "centre_eV": -2.56, "lower_mark_eV": -5.7, "upper_mark_eV": -0.2}, "Pt 5d": {"electrons_per_atom": 9.0, "centre_eV": -3.83, "lower_mark_eV": -5.4, "upper_mark_eV": -2.5}, "Au 5d": {"electrons_per_atom": 9.6, "centre_eV": -5.01, "lower_mark_eV": -5.9, "upper_mark_eV": -3.5}}, "states_at_the_fermi_level_per_eV_per_atom": 0.62, "mean_states_per_eV_per_atom_in_ranges_from_the_fermi_level": {"−1.5 to 0 eV": 0.46, "−0.3 to 0 eV": 0.62, "0 to 0.3 eV": 0.66, "0 to 1.5 eV": 0.78}, "shares_at_the_fermi_level_percent": {"Sc 3d": 60, "Au 5d": 5, "Pt 5d": 3, "the rest": 32}, "states_at_the_fermi_level_per_eV_per_atom_of_its_element": {"Sc 3d": 0.82, "Pt 5d": 0.12, "Au 5d": 0.089}}, "structure": {"cell": {"a": 13.512, "b": 20.245, "c": 3.31}, "sites": [["Sc", "2a", 0, 0, 0], ["Sc", "4g", 0.2753, 0, 0], ["Sc", "4i", 0, 0.1692, 0], ["Sc", "4i", 0, 0.3637, 0], ["Sc", "8p", 0.2413, 0.1716, 0], ["Pt", "8q", 0.1524, 0.4034, 0.5], ["Au", "2c", 0.5, 0, 0.5], ["Au", "8q", 0.11, 0.2595, 0.5], ["Au", "8q", 0.1267, 0.0787, 0.5]], "relaxed_in": "r²SCAN", "starting_structure": "a calculated one from the Alexandria database"}, "ground_state": {"method": "r²SCAN", "program": "our DFT code", "energy_above_hull_meV_per_atom": 33, "magnetic_order": "none"}, "notes_on_the_results": {"notes": ["Within 1.5 eV of the Fermi level the density of states, per eV and atom and averaged over about 0.1 eV, is highest (1.14) at +0.85 eV. Within 1.5 eV of the Fermi level it is lowest (0.26) at −1.25 eV."]}, "run_times": {"this_property": ["Our DFT code, r²SCAN single point with density of states (24 atoms, 176 k-points, 720-point k-mesh for the density of states): 4.2 min on 16 vCPUs (Intel Xeon)."]}}